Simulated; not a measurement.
{"formula": "C10H22N4O10", "space_group": "C2", "property": "band gap", "method": {"name": "HSE06, without phonons or spin–orbit coupling, but for the values that name the coupling", "program": "dft", "known_error": "In our tests on crystals of molecules or rare-gas atoms, HSE06's gap was 2 to 4.6 eV narrower than our G₀W₀'s and 3.8 narrower than one measured band gap, though 0.3 above one edge of absorption."}, "notes": ["HSE06's band edges were sought on its k-mesh, at points where the ground state's bands lie at or near their edges, and where its own levels pointed to a narrower gap. So a place that symmetry doesn't fix is usually taken from those bands, and is only rough.", "Coordinates of k are in the reciprocal axes of the conventional cell."], "values": {"band_gap_eV": 4.44, "gap_type": "indirect", "valence_top_at": "zone-boundary point k = (0.5, 0.5, 0)", "conduction_bottom_at": "Γ", "least_direct_gap_eV": 4.5, "least_direct_gap_at": "near k = (0, 0.35, 0)", "band_gap_with_spin_orbit_eV": 4.44}, "structure": {"cell": {"a": 11.49, "b": 6.607, "c": 10.464, "beta": 101.44}, "sites": [["C", "4c", 0.008, 0.0008, 0.136], ["C", "4c", 0.0268, 0.0039, 0.2834], ["C", "4c", 0.1035, 1, 0.9481], ["C", "4c", 0.1095, 1.0006, 0.0824], ["C", "4c", 0.2171, 0.9916, 0.8978], ["H", "4c", 0.0174, 0.3788, 0.2351], ["H", "4c", 0.0287, 0.6345, 0.2376], ["H", "4c", 0.0689, 0.5177, 0.8828], ["H", "4c", 0.0785, 0.5018, 0.1213], ["H", "4c", 0.0746, 0.7046, 0.5969], ["H", "4c", 0.1202, 0.1909, 0.4942], ["H", "4c", 0.1795, 0.3777, 0.5957], ["H", "4c", 0.197, 0.1357, 0.6467], ["H", "4c", 0.1922, 0.7418, 0.6854], ["H", "4c", 0.1968, 0.9992, 0.1452], ["H", "4c", 0.2323, 0.7226, 0.4701], ["O", "4c", 0.0252, 0.1741, 0.3374], ["O", "4c", 0.0528, 0.8399, 0.3436], ["O", "4c", 0.1546, 0.6489, 0.6161], ["O", "4c", 0.1868, 0.5126, 0.0225], ["O", "4c", 0.2097, 0.9624, 0.7767], ["N", "4c", 0.0132, 0.5081, 0.1774], ["N", "4c", 0.1916, 0.231, 0.5673]], "relaxed_in": "r²SCAN+rVV10", "starting_structure": "a measured one from the Crystallography Open Database"}, "ground_state": {"method": "r²SCAN+rVV10", "program": "dft", "energy_above_hull_meV_per_atom": 71, "band_gap_eV": 3.48, "magnetic_order": "none"}, "notes_on_the_results": {"notes": ["Spin–orbit coupling doesn't change the gap in r²SCAN on this structure, and so is taken not to change HSE06's."]}, "run_times": {"this_property": ["HSE06 single point with band energies (46 atoms, 18 k-points, bands at 6 k-points): 36 s on 16 vCPUs (AMD EPYC).", "r²SCAN single point, 2 runs (46 atoms): 8 s (30 k-points) and 15 s (108 k-points) on 16 vCPUs (AMD EPYC).", "r²SCAN single point with band energies, 2 runs (46 atoms, 30 k-points): 11 s (bands at 29 k-points) and 26 s (bands at 79 k-points) on 16 vCPUs (AMD EPYC).", "r²SCAN+SOC single point with band energies (46 atoms, 30 k-points, with a search for the band edges over many further k-points): 1.7 min on 16 vCPUs (AMD EPYC).", "Together these used 53 vCPU-minutes.", "Of these, the runs added for a study of the band edges with spin–orbit coupling (methods run: r²SCAN, r²SCAN+SOC) used 43 vCPU-minutes.", "A calculation may also rest on runs that weren't added for it."]}}